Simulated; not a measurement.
{"formula": "SrHf7O15", "space_group": "P-1", "property": "band gap under pressure", "method": {"name": "r²SCAN, from cells of slightly less and more volume with the shape and atoms relaxed, at 0 K", "program": "dft", "known_error": "In our tests of r²SCAN on nine mostly stiff crystals without moments, the gap's dE/d ln V was on average 1.0 eV from the measured one and its dE/dP 7 meV per GPa, though a soft crystal's error per GPa can be many times that."}, "notes": ["The slopes leave out spin–orbit coupling, which can change them.", "The remaining notes are on the crystal's structure and ground state.", "The gap in r²SCAN is typically 20 to 30% too narrow, by our tests."], "caution": "Some of these results are doubtful; see the notes after them.", "structure": {"cell": {"a": 7.337, "b": 7.368, "c": 10.238, "alpha": 88.3, "beta": 88.32, "gamma": 90}, "sites": [["Sr", "2i", 0.0049, 0.2524, 0.2426], ["Hf", "2i", 0.0056, 0.2465, 0.7448], ["Hf", "2i", 0.2413, 0.5227, 0.4876], ["Hf", "2i", 0.2432, 0.0137, 0.4957], ["Hf", "2i", 0.2645, 0.0207, 0.9953], ["Hf", "2i", 0.2731, 0.483, 1.0001], ["Hf", "2i", 0.4823, 0.2452, 0.74], ["Hf", "2i", 0.4968, 0.7276, 0.7321], ["O", "2i", 0.031, 0.4754, 0.6169], ["O", "2i", 0.0308, 0.9745, 0.3823], ["O", "2i", 0.0488, 0.9566, 0.116], ["O", "2i", 0.0694, 0.5532, 0.1176], ["O", "2i", 0.2355, 0.2649, 0.8747], ["O", "2i", 0.2523, 0.1951, 0.6407], ["O", "2i", 0.2574, 0.7077, 0.3325], ["O", "2i", 0.2688, 0.2857, 0.3898], ["O", "2i", 0.2709, 0.7731, 0.5978], ["O", "2i", 0.2862, 0.7535, 0.8891], ["O", "2i", 0.3035, 0.2385, 0.1178], ["O", "2i", 0.4536, 0.491, 0.6258], ["O", "2i", 0.462, 0.0048, 0.3604], ["O", "2i", 0.4667, 0.9183, 0.1052], ["O", "2i", 0.476, 0.5317, 0.1283]], "relaxed_in": "r²SCAN", "starting_structure": "a calculated one from the Open Quantum Materials Database"}, "values": {"gap_slope_with_pressure_meV_per_GPa": null, "gap_slope_with_log_volume_eV": null, "least_direct_gap_slope_with_log_volume_eV": null, "hydrostatic_bulk_modulus_GPa": 159}, "ground_state": {"method": "r²SCAN", "program": "dft", "energy_above_hull_meV_per_atom": 73, "band_gap_eV": 4.75, "band_gap_with_spin_orbit_eV": 4.73, "magnetic_order": "none"}, "notes_on_the_results": {"notes": ["With 2% less and more volume (steps of 0.02 in ln V), and the shape and atoms relaxed, the pressure changes by +3.34 and −3.01 GPa, which is a bulk modulus of 159 GPa. Each 1% of volume changes a by 0.59%, b by 0.19% and c by 0.23%, and the angles too.", "The r²SCAN gap changes by −4 meV when squeezed and by +23 meV when stretched. Those make no single slope. The squeezed side alone gives a dE/d ln V of 0.20 eV and the stretched side 1.15, and neither counts as a result.", "The least direct gap changes by −17 meV when squeezed and by +38 meV when stretched. Those make no single slope. The squeezed side alone gives a dE/d ln V of 0.85 eV and the stretched side 1.90, and neither counts as a result."]}, "run_times": {"this_property": ["r²SCAN relaxation in a fixed cell, 11 runs (46 atoms, 72 k-points): from 94 s (4 steps) to 4.5 min (5 steps) on 16 vCPUs (Intel Xeon), summing to 35 min.", "r²SCAN single point with band energies, 3 runs (46 atoms): from 41 s (24 k-points, bands at 51 k-points) to 69 s (18 k-points, bands at 52 k-points) on 16 vCPUs (Intel Xeon), summing to 2.7 min.", "Together these used 9.9 vCPU-hours."]}}